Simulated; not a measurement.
{"material": "amorphous Fe₈₅.₄B₁₃.₂Hf₁.₄", "nominal_atomic_percent": {"B": 13.2, "Fe": 85.4, "Hf": 1.4}, "how_its_cells_were_made": "The learned potential PET-OMat-S 1.0 cooled 4 melts of about 100 atoms (starting temperature 2500 to 2600 K) at 68 to 72 K/ps, with its pressure corrected to DFT's, to 45% of their starting temperature, and then to 300 K in a few ps. VASP, in r²SCAN at one k-point, with collinear spin from a ferromagnetic start, then relaxed each glass's atoms and volume at 0 K. So fast a quench leaves more disorder than a real glass has, and the composition may really crystallise or unmix.", "cell": "Number 4 of 4. One cell's values scatter about the glass's.", "atoms_in_the_cell": {"B": 12, "Fe": 83, "Hf": 2}, "structure": {"method": "A learned potential's quench, relaxed in r²SCAN by VASP.", "cubic_cell_side_angstrom": 10.318, "positions_angstrom": {"B": [[0.6, 0.9, 10.07], [1.84, 6.59, 1.83], [2.85, 3.5, 0.63], [5.04, 2.56, 4.8], [5.43, 4.74, 2.09], [6.26, 9.08, 7.99], [8.95, 6.15, 3.52], [8.11, 2.57, 1.59], [2.76, 9.79, 1.75], [8.33, 10.0, 4.31], [5.44, 9.38, 4.97], [1.19, 9.33, 4.92]], "Fe": [[4.05, 4.01, 6.41], [6.48, 0.14, 9.56], [0.83, 4.9, 0.94], [2.22, 1.37, 1.0], [6.09, 0.6, 6.81], [3.36, 5.09, 1.97], [6.94, 8.62, 3.53], [0.98, 7.37, 10.2], [9.13, 5.92, 10.23], [8.63, 0.94, 5.99], [10.22, 1.88, 1.77], [9.08, 3.27, 10.09], [6.29, 8.7, 1.11], [3.14, 6.75, 3.66], [0.58, 9.72, 1.22], [1.17, 2.95, 9.87], [8.75, 0.74, 0.07], [0.31, 9.46, 8.89], [2.17, 4.83, 5.03], [7.77, 6.94, 1.77], [4.3, 10.29, 8.39], [9.95, 9.2, 6.37], [8.52, 4.29, 4.73], [6.44, 0.8, 4.32], [4.14, 0.64, 4.97], [3.21, 8.79, 4.94], [9.62, 8.13, 4.13], [2.95, 7.69, 8.37], [0.75, 7.29, 7.83], [7.34, 8.98, 5.95], [1.19, 1.03, 5.85], [6.37, 7.1, 7.25], [6.93, 5.59, 3.56], [4.66, 8.7, 6.76], [6.17, 5.06, 5.92], [1.99, 1.16, 8.47], [4.6, 4.65, 4.06], [2.15, 0.59, 3.42], [2.77, 5.69, 9.99], [3.39, 7.87, 1.15], [1.77, 3.31, 2.55], [10.03, 1.37, 8.12], [10.23, 0.25, 3.9], [6.62, 2.43, 0.09], [5.56, 7.3, 4.87], [5.25, 6.28, 0.39], [4.58, 10.3, 0.78], [0.22, 4.78, 8.6], [4.82, 4.07, 0.05], [3.65, 1.76, 6.94], [4.53, 9.37, 2.98], [6.9, 2.76, 5.87], [10.07, 7.17, 1.92], [0.73, 5.73, 3.48], [8.11, 6.64, 5.5], [5.26, 6.89, 2.57], [1.49, 3.22, 6.88], [6.74, 0.77, 1.94], [4.02, 1.87, 9.84], [1.38, 7.27, 5.5], [5.51, 2.88, 8.14], [2.88, 2.61, 4.7], [8.69, 9.6, 2.22], [2.52, 9.66, 9.93], [1.62, 8.46, 2.98], [8.55, 1.87, 3.61], [4.91, 8.27, 9.45], [8.8, 7.29, 7.87], [0.34, 2.97, 4.48], [8.95, 8.47, 0.06], [9.2, 4.35, 2.31], [3.84, 6.44, 6.1], [3.09, 3.63, 8.65], [4.76, 5.59, 8.31], [2.12, 9.47, 7.01], [7.19, 4.62, 0.95], [8.26, 9.74, 8.14], [7.72, 1.91, 8.23], [10.27, 5.39, 6.14], [2.22, 5.49, 7.46], [7.1, 7.17, 9.55], [6.68, 3.23, 3.1], [9.34, 3.17, 6.71]], "Hf": [[4.39, 2.27, 2.34], [7.55, 4.73, 8.26]]}}, "density": {"method": "The volume that VASP's r²SCAN gave after the learned potential's quench.", "known_error": "Against 31 measured amorphous metals it was 3% high on average, and its root-mean-square error in a change was 9%.", "g_per_cm3": 7.74}}